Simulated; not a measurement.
{"title": "HCl breaking the Hf–N back bond of (*N)₂HfF₂, on β-Si₃N₄(0001) with 6.0 NH₂ and 6.0 NH per nm² (after 1 HF)", "sort": "cleavage of a back bond", "process": "chemical etching, by neutral molecules or atoms in a vacuum, with no ions, light or solvent", "equation": "(*N)₂HfF₂ + HCl(g) → (*N)HfClF₂ + *NH", "notation": "A star marks an atom that is bound to the rest of the solid, a dot a dangling bond, and (g) one molecule or atom in the gas.", "surface": "β-Si₃N₄(0001) with 6.0 NH₂ and 6.0 NH per nm². Hf took the place of the reacting Si atom. On the reacting Hf atom, F took the place of NH₂. The surface had already been through (*N)₂(*NH)HfF + HF(g) → (*N)₂HfF₂···*NH₂. Each earlier step gave the lowest such product that a search found, whatever its barrier. The reacting atom also has a dative bond to *NH, which the step's equation leaves out. The reacting atom also has a dative bond to *NH₂, which the step's equation leaves out.", "molecules": ["HCl, hydrogen chloride"], "series": [{"series": "A molecule breaks one of a surface atom's bonds (the proton's relay: none; the surface: β-Si₃N₄(0001) with 6.0 NH₂ and 6.0 NH per nm²; the site: 1; the bond: to *N (a back bond); the atom's end groups: F₂; the atom's bonds to the solid: 2; the earlier steps: 1 × HF; the reacting element: Hf)", "what_changes": "the etchant", "here": "HCl"}, {"series": "A molecule breaks one of a surface atom's bonds (the etchant: HCl; the proton's relay: none; the surface: β-Si₃N₄(0001) with 6.0 NH₂ and 6.0 NH per nm²; the site: 1; the bond: to *N (a back bond); the atom's end groups: F₂; the atom's bonds to the solid: 2; the earlier steps: 1 × HF)", "what_changes": "the reacting element", "here": "Hf"}, {"series": "A molecule breaks one of a surface atom's bonds (the etchant: HCl; the proton's relay: none; the surface: β-Si₃N₄(0001) with 6.0 NH₂ and 6.0 NH per nm²; the site: 1; the atom's end groups at first: F; the reacting element: Hf; the kind of bond: one to the solid; the earlier steps' gas: HF)", "what_changes": "the number of earlier steps on that atom", "here": "1, (*N)₂HfF₂, bond to *N (a back bond)"}], "method": {"slab": "The slab was cut from the bulk crystal, with five atomic planes. Its lowest layers are held at the bulk's places, and their cut bonds are capped with H. Its top was annealed with the learned potential PET-MAD-S 1.6, and r²SCAN+rVV10 then chose among several forms. For this record DFT relaxed all but the 60 held atoms of the slab's 159 (HfSi₄₄N₆₈H₄₄F₂), in a periodic cell of 13.16 by 13.16 Å at 120° (1.50 nm²) that is 25 Å high. The cell's sides and the held atoms' places were set beforehand, with our DFT code, another plane-wave PAW code.", "dft": "Plane-wave PAW DFT in VASP 6.6.1, with a cutoff of 500 eV, the Γ point alone, Gaussian smearing of 0.01 eV and a dipole correction. Each gas is one molecule in a box, at the same cutoff. The PAW datasets are VASP's Cl_h, F_GW_new, H_GW, Hf_sv_GW, N_GW_new and Si, whose projectors are applied in real space on slabs. Structures were converged on r²SCAN+rVV10's own forces, to 0.03 eV/Å unless a doubt says otherwise, by our optimiser, in which a learned potential only chooses the next point. Each energy is then a single point from a fresh start, with its total moment held at a whole number. Where a closed shell on a slab had orbitals that polarise easily, or a narrow gap, a start with opposed moments was tried too, and a triplet if that won, if the gap was narrow or, in r²SCAN+rVV10, if one atom had filled and empty levels close together. A molecule with a small gap was tried at other total moments. Other methods began from r²SCAN+rVV10's moments, and on a slab kept an open shell's total. The lowest state is given, and that search can miss a lower one. The values in HSE06-D3(BJ), rev-vdW-DF2 and RPBE are such single points on r²SCAN+rVV10's structures, and not those methods' own minima or saddles. RPBE has no dispersion term, so can put a state that dispersion binds, as it does a large adsorbed molecule, far too high. Short launches in RPBE start each run, seed its spins, and print the charges of r²SCAN+rVV10's orbitals, which they then hold still. Their energies and forces, of which VASP can warn, aren't used. HSE06's exact exchange is on VASP's coarser grid (PRECFOCK = Fast), which by an estimate puts about 1% of such cases off by 0.02 to 0.05 eV, or over 10% of a small value.", "search": "Paths were searched with the potential PET-MAD (PET-MAD-S 1.6, learned from r²SCAN without spin), with D3(BJ) added. From 2 choices of reacting atoms it relaxed 128 poses with the bonds half made, tried to climb from 9 of them to saddles, and drove the bonds from 42 other starts, and found 23 paths, repeats included. 2 of the lowest paths were then tried in DFT. The record gives one that runs downhill from the gas if there is one, and otherwise the lowest, preferring those without side reactions. A lower path, or another reaction altogether, may exist. Any barrier between the gas and the path's start wasn't searched for in DFT. Beside those counts, a second search from 24 new starts, with another learned potential, offered DFT no further path. The lowest product was also sought by a second search, from new starts. Adsorbed forms were then sought again, by 226 relaxations on PET-MAD, this time also keeping those in which a proton passes to a base. Some began on the nearby NH₂ groups, which was only tried for hydrogen halides. DFT relaxed 3 of the new forms, which gave the adsorbed complex.", "zero_point_terms": "They are harmonic, from the vibrations of 6 atoms at and around the reacting bonds, with all the others held. DFT's are from central differences of 0.03 Å, which soften the turning of an X–H, so that a free H₂'s or HF's reads up to about 200i cm⁻¹. "}, "known_errors": ["Where 17 saddles from the same search were set against experiments, mostly for small molecules on silicon and metals, r²SCAN+rVV10's energy from the gas was off by 0.38 eV on average (70% of their mean size), and too low in 16. Against seven measured activation energies of eliminations from silanes, halodisilanes and germanes in the gas, r²SCAN+rVV10 with zero-point terms was off by 0.18 eV on average (8%), and missed our mark on the changes between like reactions (0.28 eV off, or about 100% of their mean size). On those molecules ωB97M-V (7%) and CCSD(T) (5%) met our marks. The highest step of one atom's removal didn't predict the measured activation energies of eight whole etches of Si and SiO₂, and missed our mark. Three of those, all by halogens or their atoms, had a stage for which no path to a stable product was found, and the other five were off by 0.8 eV on average (about 80%). These checks, and any counts of repeated searches, are from calculations in our DFT code, another code. The quickest 26 of 28 steps that were searched afresh in both codes had the same sort of outcome, though in one a search found only a part of the path. Their r²SCAN+rVV10 barriers and other energies differed by a mean 0.018 eV (under 2%), and by at most 0.05 eV but for two reaction energies (0.13 and 0.28 eV), whose searches probably found different products. The other 2 weren't compared.", "In a random 44 steps with a whole barrier, a harder search from another seed moved that by a mean 0.04 eV (3%), and lowered no highest saddle by over 0.05 eV, but in two it found only a barrier 0.3 or 0.5 eV (5 or 48%) higher. Of eight with a partial or stray path, it lowered one by 1.05 eV (75% of those barriers' mean). Of 11 with no barrier, it gave a saddle in one. ", "Energies are electronic ones, extrapolated to no smearing, with no zero-point, thermal or entropy terms and no spin–orbit coupling. They hold for this slab and coverage, and the slab's size wasn't varied for this case.", "A lower adsorbed form may still lie nearby. ", "A surface that earlier steps prepared may not be in its lowest form. "], "doubts": ["The crystal's own narrow channels run straight through the slab, to its held back.", "Some of these results are doubtful; see the notes after them."], "reacting_bonds": {"mechanism_searched": "The reacting Hf atom gains Cl, and the N atom from which it parts gains H.", "site_and_mechanism": "directly", "bonds_to_form": ["Hf85–Cl160", "N94–H161"], "bonds_to_break": ["Cl160–H161", "Hf85–N94"]}, "outcome": "No saddle was found, and the barrier is unknown. The atoms were dragged into the product's bonding, and fell out of it when they were let go.", "values": [{"quantity": "barrier", "definition": "No saddle was found, in r²SCAN+rVV10. The other methods didn't test that.", "eV": null}, {"quantity": "adsorption energy", "definition": "The energy of the adsorbed complex less that of the reactants apart. It's negative where the gas binds, and includes a proton's move to a base. Only places near the reacting sites were searched.", "eV": {"r²SCAN+rVV10": -1.2, "HSE06-D3(BJ)": -1.2, "rev-vdW-DF2": -1.1, "RPBE": -0.52}, "agreement": "The slab's 3 methods with dispersion agree on the sign, and span 0.10 eV, or 8% of r²SCAN+rVV10's value. RPBE, without dispersion, has the same sign as r²SCAN+rVV10.", "zero_point_term_to_add_eV": {"r²SCAN+rVV10": 0.16}}, {"quantity": "reaction energy to the lowest product found", "definition": "The same equation's energy, to the lowest product of a separate search over sites and conformers, which a learned potential proposed and DFT relaxed. No path to that product was calculated. This case's series take this value. Its route or site: directly. In it N79 is bonded to H161, Si43 and Si67; Hf85 is bonded to F157, F158, N94, N148, N99, Cl160 and Si91; Cl160 is bonded to Hf85; H161 is bonded to N79. The lowest product also has Hf85–N148 formed, and Hf85–N103 parted, which its energy includes.", "eV": {"r²SCAN+rVV10": -1.27, "HSE06-D3(BJ)": -1.27, "rev-vdW-DF2": -1.16, "RPBE": -0.95}, "agreement": "The slab's 3 methods with dispersion agree on the sign, and span 0.11 eV, or 9% of r²SCAN+rVV10's value. RPBE, without dispersion, has the same sign as r²SCAN+rVV10."}], "notes": ["In the adsorbed complex a proton is already shared or has passed to a base, and no other bond has changed."], "states": {"about": "All of these are r²SCAN+rVV10's, unless a key names another method. An atom's number is its place in the cell, and a bonded neighbour is any atom within about 1.3 times the sum of the covalent radii, which at a saddle can be a mere contact. Energies count from the surface before the step, with any arriving gas far away. Stiff vibrations are the harmonic ones above 1300 cm⁻¹, of the atoms around the reacting bonds alone. A slab's gap and edges are those of the whole thin slab at its k-points, surface states and underside included, so they aren't the material's own. Where a molecule has no bound empty level, its LUMO is a state of its box. The dipole is the whole cell's, and is positive where its positive end is on top. Bader's charges are from VASP's smooth valence density, in basins that critic2 found, and in tests lay up to 0.23 e from those of our DFT code (about 6% of Si's, and 10% of H's). ", "in_order": [{"state": "the surface before the step", "is": "a minimum", "lengths_Å": {"Hf85–N94": 2.1}, "bonded_neighbours_Å": {"Hf85": "F157 1.99, F158 2.00, N79 2.08, N94 2.10, N99 2.26, N103 2.76", "N94": "Si91 1.71, Si88 1.72, Hf85 2.10"}, "bader_charges_e": {"Hf85": 2.58, "N94": -2.14}, "gap_eV": {"r²SCAN+rVV10": 3.98, "HSE06-D3(BJ)": 4.52}, "band_edges_from_the_vacuum_eV": {"r²SCAN+rVV10": {"highest_filled": -4.73, "lowest_empty": -0.75}, "HSE06-D3(BJ)": {"highest_filled": -5.33, "lowest_empty": -0.81}}, "dipole_e_Å": 0.35}, {"state": "the arriving gas", "is": "a molecule of HCl", "lengths_Å": {"Cl160–H161": 1.28}, "stiff_vibrations_per_cm": [2979], "bonded_neighbours_Å": {"Cl160": "H161 1.28", "H161": "Cl160 1.28"}, "bader_charges_e": {"Cl160": -0.3, "H161": 0.3}, "homo_lumo_gap_eV": {"r²SCAN+rVV10": 7.79, "HSE06-D3(BJ)": 8.3}}, {"state": "the adsorbed complex", "is": "a minimum off the path, the lowest that was found before the step's heavy atoms react, which may lie at another site", "energy_eV": -1.2, "lengths_Å": {"Cl160–H161": 1.95, "H161–N150": 1.06, "H161–H156": 1.66}, "stiff_vibrations_per_cm": [2627], "bonded_neighbours_Å": {"N150": "H156 1.02, H153 1.04, H161 1.06, Si93 1.83", "H156": "N150 1.02", "Cl160": "none", "H161": "N150 1.06"}, "bader_charges_e": {"N150": -1.56, "H156": 0.47, "Cl160": -0.77, "H161": 0.54, "sum over the atoms from the gas": -0.24}, "gap_eV": {"r²SCAN+rVV10": 4.29, "HSE06-D3(BJ)": 4.95}, "dipole_e_Å": -0.25, "other_bonds_since_the_reactants": "N150–H161 formed"}, {"state": "the path's start", "is": "a minimum", "energy_eV": -1.25, "lengths_Å": {"Hf85–Cl160": 2.61, "N94–H161": 1.03, "Cl160–H161": 2.27, "Hf85–N94": 2.5}, "stiff_vibrations_per_cm": [3228], "bonded_neighbours_Å": {"Hf85": "F158 1.95, F157 1.97, N79 2.12, N99 2.25, N94 2.50, N103 2.53, Cl160 2.61", "N94": "H161 1.03, Si88 1.79, Si91 1.79, Hf85 2.50", "Cl160": "Hf85 2.61", "H161": "N94 1.03"}, "bader_charges_e": {"Hf85": 2.6, "N94": -1.98, "Cl160": -0.73, "H161": 0.46, "sum over the atoms from the gas": -0.28}, "gap_eV": {"r²SCAN+rVV10": 4.24, "HSE06-D3(BJ)": 4.79}, "dipole_e_Å": -0.07}, {"state": "the path's end", "is": "no minimum, but the point to which the atoms were dragged", "energy_eV": -1.1, "lengths_Å": {"Hf85–Cl160": 2.56, "N94–H161": 1.02, "Cl160–H161": 2.43, "Hf85–N94": 2.84}}]}, "structures": {"about": "Positions in Å of the reacting groups and the atoms that hold them, with the vacuum along +z. The minima and saddles are r²SCAN+rVV10's. The slab is periodic in its plane, so two bonded atoms may be printed a cell apart.", "the path's start": "N79 1.90 1.29 11.56; Hf85 1.51 1.40 13.65; Si88 3.94 4.02 13.04; Si91 1.15 5.19 13.04; N94 2.20 3.78 13.37; N99 -0.37 2.48 13.08; N103 2.17 -0.95 12.99; F157 3.18 1.03 14.64; F158 0.17 0.19 14.36; Cl160 1.01 2.55 15.94; H161 2.16 3.77 14.41"}, "notes_on_the_results": {"doubts": ["The path's start is a minimum at -1.25 eV in r²SCAN+rVV10, in which Cl160–H161 parted already. No saddle was located for that, and the path covers only the way on from there.", "One of the potential's lowest adsorbed complexes reacted as DFT relaxed it, by this step or another, so there may be a way with no barrier."]}, "run_times": ["r²SCAN+rVV10 relaxation in VASP, with the learned potential PET-MAD choosing the steps (157 atoms): 1,563 s on 16 vCPUs (AMD EPYC).", "r²SCAN+rVV10 single point in VASP, after a rough start in RPBE, 17 runs (157 to 161 atoms): 240 to 562 s each on 32 vCPUs (AMD EPYC, Intel Xeon).", "search for the lowest product with the learned potential PET-MAD and D3(BJ), 4 runs (159 to 161 atoms): 447 to 1,517 s each on 16 vCPUs (AMD EPYC, Intel Xeon).", "r²SCAN+rVV10 relaxation in VASP, with the learned potential PET-MAD choosing the steps, 17 runs (157 to 161 atoms): 283 to 1,570 s each on 32 vCPUs (AMD EPYC, Intel Xeon).", "r²SCAN+rVV10 relaxation of a molecule in VASP, with the learned potential PET-MAD choosing the steps, 2 runs (2 atoms): 57 to 112 s each on 8 vCPUs (AMD EPYC).", "r²SCAN+rVV10 single point of a molecule in VASP, after a rough start in RPBE, 2 runs (2 atoms): 91 to 94 s each on 8 vCPUs (AMD EPYC).", "relaxations with the learned potential PET-MAD and D3(BJ) (159 atoms): 1,006 s on 8 vCPUs (AMD EPYC).", "search for the step's paths with the learned potential PET-MAD and D3(BJ) (161 atoms): 11,832 s on 16 vCPUs (AMD EPYC).", "starts for a second search with the learned potential PET-MAD and D3(BJ) (161 atoms): 458 s on 8 vCPUs (AMD EPYC).", "searches for saddles and their ends with a learned potential, and not DFT (161 atoms): 204 s on one shared H100.", "r²SCAN+rVV10 search for saddles and their ends in VASP, with the learned potential PET-MAD choosing the steps (161 atoms): 3,905 s on 32 vCPUs (AMD EPYC).", "first guesses at the step's saddles with the learned potential PET-MAD and D3(BJ) (161 atoms): 519 s on 16 vCPUs (AMD EPYC).", "relaxations with a learned potential, and not DFT (161 atoms): 67 s on one shared H100.", "checks of the proposed structures with the learned potential PET-MAD and D3(BJ) (161 atoms): 43 s on 8 vCPUs (AMD EPYC).", "rev-vdW-DF2 single point in VASP, after a rough start in RPBE, 4 runs (159 to 161 atoms): 288 to 349 s each on 16 vCPUs (AMD EPYC, Intel Xeon).", "RPBE single point in VASP, after a rough start in RPBE, 4 runs (159 to 161 atoms): 240 to 299 s each on 16 vCPUs (AMD EPYC, Intel Xeon).", "HSE06-D3(BJ) single point in VASP, after a rough start in RPBE, 4 runs (159 to 161 atoms): 398 to 2,257 s each on 32 vCPUs (AMD EPYC).", "rev-vdW-DF2 single point of a molecule in VASP, after a rough start in RPBE (2 atoms): 48 s on 8 vCPUs (AMD EPYC).", "RPBE single point of a molecule in VASP, after a rough start in RPBE (2 atoms): 26 s on 8 vCPUs (AMD EPYC).", "HSE06-D3(BJ) single point of a molecule in VASP, after a rough start in RPBE (2 atoms): 37 s on 8 vCPUs (AMD EPYC).", "r²SCAN+rVV10 force constants by finite differences in VASP (2 atoms): 359 s on 8 vCPUs (AMD EPYC).", "r²SCAN+rVV10 force constants by finite differences in VASP, 3 runs (159 to 161 atoms): 3,063 to 5,079 s each on 32 vCPUs (AMD EPYC).", "search for adsorbed complexes with the learned potential PET-MAD and D3(BJ), 2 runs (161 atoms): 810 to 819 s each on 16 vCPUs (AMD EPYC, Intel Xeon)."]}